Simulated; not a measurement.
{"formula": "Ba2ZnF6", "space_group": "I4/mmm", "property": "doping limits", "method": {"name": "r²SCAN supercells of the charged native defects, at one k-point, corrected for their size, and set against HSE06's band edges", "program": "VASP 6.6.1, with our DFT code for the band edges and the permittivity, and pydefect 0.10.1 for the correction", "known_error": "Where two crystals' limits differed by 0.75 eV or more, the one with the lower value had reached the higher measured carrier density in 26 of 26 p-type pairs, mostly against three oxides, and 36 of 47 n-type ones, and in wide gaps the limits can be too hopeful by 0.7 eV or more."}, "notes": ["The limits are from vacancies of Ba, Zn and F; interstitial Ba, Zn and F; the antisites F on Ba, F on Zn, Ba on F and Zn on F. Net charges are in brackets, with any spin. With its electrons paired, each is taken at its usual charges, or, if it has none, at growing charges of both signs, up to one that is too great for it, and beyond 4 only as far as its ions' full charges lead. Unpaired electrons are tried where one of those states has a level for them. A listed state needn't be the defect's stable one anywhere in the gap, and at a high charge may include carriers that the host traps beside it. The supercell has 81 atoms, and its images lie 11.8 Å apart. There, at one mean-value k-point, away from Γ, VASP relaxed 85 defect structures with PBEsol, and then, with r²SCAN, each defect's best at each charge that it held. A relaxation stops, often at its first step in the second functional, once it is predicted to gain under 4 meV more in the first or 8 meV in the second, and that gain is counted. One that runs out of steps may have up to 50 meV left. The size correction (after Kumagai and Oba) uses a static permittivity of 14.6 to 15.9 by axis.", "A limit is the Fermi level at which the first of these native defects costs nothing, and says nothing of whether a dopant dissolves or is shallow. The growth may be as rich in F as the element is at 0 K, and isn't limited by the hot gas.", "The remaining notes are on the crystal's structure and ground state.", "The gap of a halide in r²SCAN is typically 25 to 35% too narrow, by our tests."], "caution": "Some of these results are doubtful; see the notes after them.", "structure": {"cell": {"a": 4.122, "c": 15.965}, "sites": [["Ba", "4e", 0, 0, 0.3496], ["Zn", "2a", 0, 0, 0], ["F", "4c", 0, 0.5, 0], ["F", "4d", 0, 0.5, 0.25], ["F", "4e", 0, 0, 0.1212]], "relaxed_in": "r²SCAN", "starting_structure": "a calculated one from the Materials Project"}, "values": {"host_band_gap_eV": 7.33, "p_type_limit_above_valence_band_eV": null, "n_type_limit_below_conduction_band_eV": 2.3, "growth_for_these_limits": "the best for each doping", "are_only_lower_bounds": true}, "ground_state": {"method": "r²SCAN", "program": "our DFT code", "energy_above_hull_meV_per_atom": 4, "magnetic_order": "none"}, "notes_on_the_results": {"notes": ["Aligned by the mean electrostatic potential, HSE06's valence-band top lies 1.30 eV below r²SCAN's, and its conduction-band bottom 0.38 eV above r²SCAN's, whose gap is 5.65 eV with the supercell's settings. The chemical potentials are bounded by the crystal's competing phases, calculated in our DFT code with r²SCAN at 0 K. Any lower form of its own formula is ignored. These energies put the crystal 4 meV per atom above its competing phases of other formulas, which is within the functional's error, so it is taken as level with them, which narrows the chemical potentials' range or fixes them.", "p-type limit: not settled, since a calculation gave no energy for interstitial F (+), which might pin first. The structures that did settle put it at 0.25 eV or more, counted from the valence-band top into the gap. With the Fermi level at that value, the F vacancy (+) costs nothing. This is with chemical potentials, counted from the elements at 0 K, of −11.87 eV for Ba, −7.23 eV for Zn and −0.34 eV for F, in equilibrium with solid BaF₂ from the Materials Project, solid Ba₆Zn₇F₂₆ from the Materials Project and solid Ba₂Zn₂F₉ (structure by analogy). The limit depends on how stable solid Ba₂Zn₂F₉ really is, for which only a predicted structure was used.", "In that growth, with the Fermi level at the valence-band top, the formation energies, in the order in which the donors would pin it, are −0.25 eV for the F vacancy (+), 0.85 eV for interstitial Zn (2+), 1.45 eV for Zn on F (3+), 3.09 eV for Ba on F (3+), 4.89 eV for interstitial Ba (2+), 5.18 eV for Zn on F (2+, spin 1/2), 10.06 eV for Ba on F (2+, spin 1/2), 6.47 eV for interstitial Zn (+, spin 1/2), 8.30 eV for Zn on F (+), 10.90 eV for interstitial Ba (+, spin 1/2) and 15.10 eV for Ba on F (+). For a lower form of Ba on F (+) there is only a rough estimate from PBEsol, by which it would pin the Fermi level later. Around the F vacancy (+), its 4 nearest Ba (at first 2.60 Å away) move about 0.15 Å outwards, and its 8 nearest F (at first 2.91 Å away) move about 0.2 Å inwards.", "n-type limit: 2.30 eV, counted from the conduction-band bottom into the gap. With the Fermi level there, interstitial F (−) costs nothing. This is with chemical potentials, counted from the elements at 0 K, of −4.64 eV for Ba, 0.00 eV for Zn and −3.96 eV for F, in equilibrium with elemental Zn, solid BaF₂ from the Materials Project and solid Ba₆Zn₇F₂₆ from the Materials Project.", "In that growth, with the Fermi level at the conduction-band bottom, the formation energies, in the order in which the acceptors would pin it, are −2.30 eV for interstitial F (−), −3.73 eV for the Zn vacancy (2−), −5.57 eV for F on Ba (3−), −3.68 eV for the Ba vacancy (2−), −1.28 eV for the F vacancy (−), −2.31 eV for Zn on F (3−), 0.00 eV for Zn on F (2−, spin 1/2), 2.06 eV for the Zn vacancy (−, spin 1/2) and 2.12 eV for Zn on F (−). For F on Zn (−), F on Zn (3−), Ba on F (−), Ba on F (3−), a lower form of Zn on F (3−) and Zn on F (4−) there is only a rough estimate from PBEsol, by which each would pin the Fermi level later. Interstitial F (−) has 2 Zn at 2.06 to 2.61 Å, 1 F at 2.48 Å and 2 Ba at 2.63 Å, and one F atom has moved 1.0 Å away from it.", "HSE06 often falls short in a gap this wide. DD-RSH-CAM, a hybrid whose exact exchange follows the crystal's screening in r²SCAN, puts the band edges 11.1 eV apart, by our DFT code and without spin–orbit coupling. With its edges in place of HSE06's, the same defects would give an n-type limit of 3.25 eV. That can't be trusted across so large a difference, but the limits from HSE06 are probably too hopeful.", "F on Ba (+), F on Zn (+) and F on Ba (−) are left out, since each doesn't hold that charge here, and takes electrons from the valence band or from distant atoms. Whether a defect holds a charge was tested only in PBEsol or r²SCAN, so a state that is left out might be held with the Fermi level between r²SCAN's band edge and HSE06's. One of the runs for each of F on Ba (+), F on Ba (−), F on Ba (3−) and F on Zn (3−) gave no usable energy, so a cheaper form may have been missed.", "Another form of this crystal is 5 meV per atom lower, so this one may be unstable to a distortion that this supercell can't hold."]}, "run_times": {"this_property": ["Our DFT code, r²SCAN single point (9 atoms, 64 k-points): 5 s on 4 vCPUs (AMD EPYC).", "Our DFT code, HSE06 single point with band energies (9 atoms, 75 k-points, bands at 1 k-point): 26 s on 16 vCPUs (AMD EPYC).", "Our DFT code, r²SCAN single point with band energies (9 atoms, 147 k-points, bands at 4 k-points): 6 s on 4 vCPUs (AMD EPYC).", "Our DFT code, r²SCAN DFPT Γ-point phonons, permittivity and Born charges with their ground state (9 atoms, 64 k-points, further k-points of its own for the field's response): 30 s on 4 vCPUs (AMD EPYC).", "pydefect, finite-size charge corrections, 99 runs: 2 to 4 s each on 4 vCPUs (AMD EPYC), summing to 4.5 min.", "Our DFT code, r²SCAN DFPT permittivity and Born charges with their ground state (9 atoms, 64 k-points, further k-points of its own for the field's response): 17 s on 4 vCPUs (AMD EPYC).", "Our DFT code, RPA@r²SCAN dielectric matrix at one q-point with its ground state (9 atoms, 9 k-points, 1,217 empty bands, 150 eV screening cutoff): 12 s on 16 vCPUs (AMD EPYC).", "Our DFT code, DD-RSH-CAM single point (9 atoms, 75 k-points): 25 s on 16 vCPUs (AMD EPYC).", "Our DFT code, DD-RSH-CAM's screened stand-in single point with band energies (9 atoms, 75 k-points, bands at 1 k-point): 36 s on 16 vCPUs (AMD EPYC).", "Its runs, timed or not, include those on the perfect crystal, and any on an element, but not those behind its hull of competing phases."]}}